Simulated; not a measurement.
{"formula": "GaAl3N4", "space_group": "Pmn2_1", "property": "core-level shift in X-ray photoemission", "of": {"line": "Al 2p", "reference": "aluminium, in space group 225"}, "method": {"name": "r²SCAN without spin–orbit coupling, with a core electron taken out of one atom in a supercell of 64 atoms, and the valence electrons relaxed (ΔSCF). Our own script subtracts the reference crystal's result", "program": "VASP 6.6.1, with our DFT code and pydefect 0.10.1 for a charged supercell's images", "known_error": "In our tests on 31 lines of mostly covalent crystals with a gap and no oxygen or halogen, it missed the measured shifts by 0.3 eV on average, usually too high, and by about 0.9 in diamond, AlN and ZnS, while in ionic oxides most shifts were about 1 eV too high."}, "notes": ["The hole leaves the supercell charged. The screening part includes a correction of +0.53 eV for its periodic images, with the electrons' permittivity of 4.4 to 4.6 that our DFT code gives in r²SCAN.", "Counted from the valence band's top, as the known error's measurements of such crystals are too, a shift tells as much of that top as of the atom's charge. Counted from the Fermi level, as most spectra are, the line would lie higher by up to that top's real distance from the conduction band. The top is r²SCAN's, whose error differs between kinds of state, so a small shift between two crystals with unlike tops may be the functional's.", "The sites of Al are numbered as the structure lists them, and a value without a site is the mean over its atoms.", "A positive shift is a higher binding energy than the reference's. The initial-state part is from the level's depth in the ground state, and the screening part is positive where the hole is screened less well than in the reference. Satellites, vibrations and surfaces are left out.", "The level's depth is from the crystal's own cell, and the screening part from two runs of the supercell with the same settings, with the hole and without. There the hole's atom is a species of its own, and the others may have softer PAW files.", "The reference was calculated at its measured structure.", "The remaining notes are on the crystal's structure and ground state.", "The gap in r²SCAN is typically 20 to 30% too narrow, by our tests."], "values": {"binding_energy_from_the_valence_band_top_eV": 71.37, "binding_energy_shift_eV": -1.33, "initial_state_part_eV": -3.15, "screening_part_eV": 1.82, "binding_energy_from_the_valence_band_top_by_site_eV": {"Al1": 71.35, "Al2": 71.39}, "binding_energy_shift_by_site_eV": {"Al1": -1.35, "Al2": -1.31}, "initial_state_part_by_site_eV": {"Al1": -3.17, "Al2": -3.13}, "screening_part_by_site_eV": {"Al1": 1.82, "Al2": 1.82}, "counted_from": "the valence band's top", "reference_counted_from": "the Fermi level"}, "structure": {"cell": {"a": 6.248, "b": 5.41, "c": 5.039}, "sites": [["Ga", "2a", 0, 0.1661, 0], ["Al", "2a", 0, 0.8314, 0.4996], ["Al", "4b", 0.2499, 0.3339, 0.4995], ["N", "2a", 0, 0.1651, 0.3899], ["N", "2a", 0, 0.8248, 0.876], ["N", "4b", 0.2444, 0.6631, 0.3758]], "relaxed_in": "r²SCAN", "starting_structure": "a calculated one from the Alexandria database"}, "ground_state": {"method": "r²SCAN", "program": "our DFT code", "energy_above_hull_meV_per_atom": 2, "magnetic_order": "none"}, "run_times": {"this_property": ["Our DFT code, r²SCAN DFPT permittivity and Born charges with their ground state (16 atoms, 54 k-points, further k-points of its own for the field's response): 11 s on 16 vCPUs (AMD EPYC).", "pydefect, image-charge correction: 2 s on 4 vCPUs (AMD EPYC).", "Its runs, timed or not, include those on its reference."]}}